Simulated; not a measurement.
{"fragment": "CHC(O)CHCC(C)CC", "formula": "C8H2O", "face": "Ru(10-11)", "about": "Part of a network of reactions for the thermal atomic layer deposition of Ru on itself. The slab was cut from the crystal at rev-vdW-DF2's lattice (a = 2.711, c = 4.276 Å), and is 6.5 Å thick, with its lowest 50% of atoms held. In rev-vdW-DF2 its surface energy is 10% above that of the lowest face that was tried, (0001). In rev-vdW-DF2's tests of this slab with Cl, CO and an adatom, a finer k-mesh than the energies' moved an energy of adsorption by up to 0.02 eV (1.0%), a wider cell (where the site was the same) by 0.008 eV (0.4%), and more held layers by 0.09 eV (4.8%), where the percentages are of those energies' mean size.", "method": "Plane-wave PAW DFT. rev-vdW-DF2 made the structures and vibrations, from starts that learned potentials proposed, and r²SCAN+rVV10, optB88-vdW and RPBE are single points on those structures. optB88-vdW is close kin to rev-vdW-DF2, so their agreement shows little, and RPBE has no dispersion, so it binds large fragments too weakly. A star marks what is adsorbed. Each fragment is alone in its cell on a clean face, where a film that grows is crowded and rough. Energies are electronic, with no zero-point energy unless they say so. The slab is Ru56, with its lowest 28 atoms held, in a cell of 0.93 nm² by 22.5 Å, with a dipole correction. Its k-mesh is 2×2 shifted for structures and 3×3 for energies, which are extrapolated from a Gaussian smearing of 0.2 eV. Each energy had a search for lower electronic states. rev-vdW-DF2's also tested for a magnet, and the other methods have spin only where it found one. Free molecules and solids were relaxed in rev-vdW-DF2 too, in cells and meshes of their own, and each method has one cutoff for them and the slab. Atoms count as bonded within 1.22 times the sum of their covalent radii plus 0.1 Å, and hollows of different stacking aren't told apart. Wavenumbers are with the slab held still, so by the reduced mass the stretch of a bond to one of its atoms is too low, by up to about half where that atom is much the lighter.", "search": "The learned potential PET-MAD relaxed 112 starts, which were made by docking it at random sites. It then tried 96 changes to the lowest. Another learned potential relaxed 144 more starts. DFT relaxed 3 of the proposed structures.", "known_errors": ["Against 9 binding energies of H, O and small molecules on Ru, Rh and Ir, derived from measurements, the mean absolute error was 0.33 eV (29% of the mean size) in rev-vdW-DF2, 0.49 (43%) in r²SCAN+rVV10, 0.33 (29%) in optB88-vdW and 0.29 (25%) in RPBE. In rev-vdW-DF2, all of them were too strong. RPBE's error is mostly that of NH₃ and two alkanes, which it binds too weakly or not at all. In rev-vdW-DF2, 7 differences between them of over 0.2 eV (0.61 on average) were 25% off, and 100% had the right sign. So rev-vdW-DF2 missed our pass mark (0.2 eV and 25%, with differences under 50% off and 85% right in sign). Trends between faces are barely tested. No measured case had a halogen, a precursor or a large ligand, or was on Mo or a compound.", "A random 75 early fragments were searched again, about three times as hard and from another seed. In rev-vdW-DF2 that found a state over 0.1 eV lower (3% of a mean formation energy) in 6 of them, by at most 0.8 eV. The larger ones among them had had about 50 to 65 starts on PET-MAD, where later ones have 112."], "first_starts_that_became_something_else_on_PET-MAD": {"cyclo[C(C)C(C)CCHC(O)CH]*": 7, "cyclo[C(C)CCCHC(O)CHC]*": 5, "cyclo[C(CHCC(C)(CC))CHO]*": 3, "CCC(C)CCHC(C)O* + H*": 2, "others": 15}, "formation_energy_eV": {"reaction": "8 CH4(g) + H2O(g) → CHC(O)CHCC(C)CC* + 16 H2(g)", "rev-vdW-DF2": 9.07, "r²SCAN+rVV10": 10.05, "optB88-vdW": 9.37, "RPBE": 12.36, "range": "3.29 eV, 32% of their mean size (0.98 eV without RPBE)", "signs": "agree"}, "in_rev-vdW-DF2": {"bonded": "C to 4 Ru (×2); C to 2 Ru (×3); C to 1 Ru (×3); O to 2 Ru", "bonds_to_the_slab_Å": {"C1–Ru(s)": [2.02, 2.02, 2.51, 2.53], "C2–Ru(s)": [2.06, 2.27], "C3–Ru(s)": [2.13], "C4–Ru(s)": [1.98, 2.05, 2.42, 2.53], "C5–Ru(s)": [2.09, 2.24], "C6–Ru(s)": [2.24], "C8–Ru(s)": [2.17], "C9–Ru(s)": [2.02, 2.19], "O11–Ru(s)": [2.1, 2.16]}, "own_bonds_Å": {"C1–C2": 1.37, "C2–C3": 1.46, "C3–C4": 1.46, "C3–C5": 1.46, "C5–C6": 1.44, "C6–C8": 1.46, "C8–C9": 1.43, "C8–O11": 1.37}, "bader_charge_e": -2.17, "bader_charges_e": {"C1": -0.39, "C2": -0.28, "C3": -0.02, "C4": -0.47, "C5": -0.23, "C6": -0.09, "C8": 0.47, "C9": -0.29, "O11": -1.0}, "work_function_eV": {"clean": 5.2, "with_it": 4.85}, "d_band_centre_of_the_bonded_atoms_when_clean_eV": -1.38, "largest_move_of_a_slab_atom_Å": 0.25, "wavenumbers_cm-1": "153 202 245 287 298 357 358 377 392 429 442 482 506 527 561 589 611 635 687 713 778 837 876 1022 1049 1110 1167 1194 1288 1337 1380 3025 3045", "poses_and_their_eV_above_it_on_the_structures_mesh": [["C to 4 Ru (×2); C to 2 Ru (×3); C to 1 Ru (×3); O to 2 Ru", 0.0], ["C to 3 Ru; C to 2 Ru (×3); C to 1 Ru (×3); C to 4 Ru; O to 2 Ru", 0.23], ["C to 3 Ru; C to 2 Ru (×3); C to 1 Ru (×3); C to 4 Ru; O to 1 Ru", 0.4]], "structure_Å": "C1 0.00 0.00 1.07; C2 -0.08 -1.28 1.55; C3 0.79 -2.44 1.73; C4 0.13 -3.53 1.02; C5 2.25 -2.32 1.65; C6 3.09 -1.31 2.23; H7 2.77 -0.60 3.00; C8 4.49 -1.46 1.85; C9 5.28 -0.31 1.54; H10 5.32 0.53 2.24; O11 4.89 -2.73 1.52; Ru(s) 1.23 0.96 -0.21; Ru(s) 1.20 -1.79 -0.26; Ru(s) -1.41 1.03 0.05; Ru(s) -1.46 -1.80 0.11; Ru(s) 1.20 -4.59 -0.27; Ru(s) -1.40 -4.54 0.10; Ru(s) 3.38 -3.25 0.16; Ru(s) 3.52 -0.39 0.23; Ru(s) 6.12 -0.41 -0.30; Ru(s) 6.08 -3.13 -0.24"}, "run_times": ["a search for a fragment's poses with the learned potential PET-MAD (67 atoms): 443 s on 16 vCPUs (AMD EPYC).", "relaxations with a learned potential, and not DFT (67 atoms): 34 s on one shared H100.", "rev-vdW-DF2 relaxation of a slab, 4 runs (56 to 67 atoms): 27 to 164 s each on 16 vCPUs (AMD EPYC, Intel Xeon).", "rev-vdW-DF2 single point on a slab, with a search for lower electronic states, 3 runs (56 to 67 atoms): 19 to 711 s each on 16 vCPUs (AMD EPYC, Intel Xeon).", "r²SCAN+rVV10 single point on a slab, with a search for lower electronic states, 2 runs (56 to 67 atoms): 134 to 263 s each on 16 vCPUs (AMD EPYC, Intel Xeon).", "optB88-vdW single point on a slab, with a search for lower electronic states, 2 runs (56 to 67 atoms): 45 to 81 s each on 16 vCPUs (AMD EPYC, Intel Xeon).", "RPBE single point on a slab, with a search for lower electronic states, 2 runs (56 to 67 atoms): 65 s each on 16 vCPUs (Intel Xeon).", "rev-vdW-DF2 force constants of an adsorbate by finite differences in the DFT code, 2 runs (67 atoms): 496 to 798 s each on 16 vCPUs (AMD EPYC, Intel Xeon)."]}